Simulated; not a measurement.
{"formula": "KC2O4N5·2H2O", "space_group": "P1", "property": "electric field gradients and quadrupole couplings", "method": {"name": "r²SCAN+rVV10", "program": "dft", "known_error": "In our tests on 74 crystals, 83 quadrupole couplings of various elements lay typically 10% from the measured ones, and within 25% four times in five, though small ones can be far off."}, "notes": ["The gradients are for atoms at rest. Vzz is the tensor's principal value of largest size. A coupling is the size of eQVzz/h, for the isotope's tabulated quadrupole moment Q (Stone, IAEA, INDC(NDS)-0833, 2021). A site's number counts its element's sites in the structure's order.", "Our tests had no ²H, and no ¹⁴N in a molecule. Where water or a CH₃, NH₃ or NH₄ group turns, a measured coupling is an average, and can be far smaller.", "The remaining notes are on the crystal's structure and ground state.", "The gap in r²SCAN+rVV10 is typically 20 to 30% too narrow, by our tests."], "caution": "Some of these results are doubtful; see the notes after them.", "structure": {"cell": {"a": 4.475, "b": 6.217, "c": 7.6, "alpha": 94.8, "beta": 91.28, "gamma": 109.81}, "sites": [["K", "1a", 0.0115, 0.001, -0.0052], ["C", "1a", 0.2289, 0.4633, 0.5825], ["C", "1a", 0.3474, 0.2075, 0.4546], ["O", "1a", 0.0223, 0.7379, 0.6755], ["O", "1a", 0.3469, 0.6608, 0.8569], ["O", "1a", 0.4399, 0.9403, 0.2613], ["O", "1a", 0.6482, 0.2554, 0.9384], ["O", "1a", 0.6278, 0.981, 0.5328], ["O", "1a", 0.7825, 0.6288, 0.1847], ["N", "1a", 0.1016, 0.4383, 0.4171], ["N", "1a", 0.1804, 0.2698, 0.3326], ["N", "1a", 0.1977, 0.6321, 0.7145], ["N", "1a", 0.3865, 0.323, 0.6139], ["N", "1a", 0.4805, 0.0309, 0.4144], ["H", "1a", 0.5791, 0.2913, 0.8253], ["H", "1a", 0.6236, 0.6829, 0.2381], ["H", "1a", 0.6792, 0.3919, 0.021], ["H", "1a", 0.8896, 0.5809, 0.2802]], "relaxed_in": "r²SCAN+rVV10", "starting_structure": "a calculated one from the Materials Cloud three-dimensional crystals database, as copied in the data set Massive Atomic Diversity"}, "values": {"sites": {"K": {"Vzz_1e21_V_per_m2": -1.06, "asymmetry": 0.44, "isotope": "39K", "quadrupole_coupling_size_MHz": 1.55, "highest_NQR_line_MHz": 0.798}, "C1": {"Vzz_1e21_V_per_m2": 1.44, "asymmetry": 0.1}, "C2": {"Vzz_1e21_V_per_m2": 1.52, "asymmetry": 0.07}, "O1": {"Vzz_1e21_V_per_m2": -21.9, "asymmetry": 0.7, "isotope": "17O", "quadrupole_coupling_size_MHz": 13.6, "highest_NQR_line_MHz": 3.77}, "O2": {"Vzz_1e21_V_per_m2": -22.2, "asymmetry": 0.68, "isotope": "17O", "quadrupole_coupling_size_MHz": 13.7, "highest_NQR_line_MHz": 3.83}, "O3": {"Vzz_1e21_V_per_m2": -21.4, "asymmetry": 0.75, "isotope": "17O", "quadrupole_coupling_size_MHz": 13.3, "highest_NQR_line_MHz": 3.65}, "O4": {"Vzz_1e21_V_per_m2": -12.8, "asymmetry": 0.89, "isotope": "17O", "quadrupole_coupling_size_MHz": 7.92, "highest_NQR_line_MHz": 2.13}, "O5": {"Vzz_1e21_V_per_m2": -22.3, "asymmetry": 0.66, "isotope": "17O", "quadrupole_coupling_size_MHz": 13.8, "highest_NQR_line_MHz": 3.87}, "O6": {"Vzz_1e21_V_per_m2": -14.0, "asymmetry": 0.82, "isotope": "17O", "quadrupole_coupling_size_MHz": 8.67, "highest_NQR_line_MHz": 2.36}, "N1": {"Vzz_1e21_V_per_m2": -8.56, "asymmetry": 0.41, "Vzz_axis": "at 63° to its shortest bond (to N)", "isotope": "14N", "quadrupole_coupling_size_MHz": 4.23, "highest_NQR_line_MHz": 3.61}, "N2": {"Vzz_1e21_V_per_m2": -9.33, "asymmetry": 0.31, "Vzz_axis": "at 41° to its shortest bond (to C)", "isotope": "14N", "quadrupole_coupling_size_MHz": 4.61, "highest_NQR_line_MHz": 3.81}, "N3": {"Vzz_1e21_V_per_m2": -1.87, "asymmetry": 0.28, "Vzz_axis": "at 62° to its shortest bond (to O)", "isotope": "14N", "quadrupole_coupling_size_MHz": 0.923, "highest_NQR_line_MHz": 0.757}, "N4": {"Vzz_1e21_V_per_m2": -7.37, "asymmetry": 0.06, "Vzz_axis": "at 49° to its shortest bond (to C)", "isotope": "14N", "quadrupole_coupling_size_MHz": 3.64, "highest_NQR_line_MHz": 2.79}, "N5": {"Vzz_1e21_V_per_m2": -1.93, "asymmetry": 0.36, "Vzz_axis": "at 60° to its shortest bond (to O)", "isotope": "14N", "quadrupole_coupling_size_MHz": 0.953, "highest_NQR_line_MHz": 0.8}, "H1": {"Vzz_1e21_V_per_m2": 3.63, "asymmetry": 0.1, "isotope": "2H", "quadrupole_coupling_size_MHz": 0.251, "highest_NQR_line_MHz": 0.194}, "H2": {"Vzz_1e21_V_per_m2": 4.11, "asymmetry": 0.11, "isotope": "2H", "quadrupole_coupling_size_MHz": 0.284, "highest_NQR_line_MHz": 0.221}, "H3": {"Vzz_1e21_V_per_m2": 3.42, "asymmetry": 0.12, "isotope": "2H", "quadrupole_coupling_size_MHz": 0.236, "highest_NQR_line_MHz": 0.184}, "H4": {"Vzz_1e21_V_per_m2": 3.39, "asymmetry": 0.13, "isotope": "2H", "quadrupole_coupling_size_MHz": 0.234, "highest_NQR_line_MHz": 0.183}}}, "ground_state": {"method": "r²SCAN+rVV10", "program": "dft", "energy_above_hull_meV_per_atom": 482, "magnetic_order": "none"}, "notes_on_the_results": {"notes": ["By Löwdin's projections, N1's p orbital along the axis of Vzz holds 1.51 electrons, and the two across it 1.12 each on average; N2's p orbital along the axis of Vzz holds 1.54 electrons, and the two across it 1.10 each on average; N4's p orbital along the axis of Vzz holds 1.54 electrons, and the two across it 1.17 each on average. These counts move charge from anions to cations, so they compare only between sites with like neighbours, and to about 0.03 electron. In our tests such counts followed large changes of a gradient, but not always those of about 10%.", "Where the asymmetry is near 1, Vzz's sign and axis say little."]}, "run_times": {"this_property": ["r²SCAN+rVV10 single point with electric field gradients (18 atoms, 216 k-points): 20 s on 16 vCPUs (Intel Xeon).", "r²SCAN+rVV10 single point (18 atoms, 216 k-points): 42 s on 16 vCPUs (Intel Xeon).", "Together these used 17 vCPU-minutes."]}}